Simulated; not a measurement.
{"formula": "Na2Co5Mo4O16Cl4", "space_group": "P-1", "property": "band gap and magnetic moments under pressure", "method": {"name": "r²SCAN+U (U = 2.3 eV on Co and 2.7 eV on Mo), from cells of slightly less and more volume with the shape and atoms relaxed, at 0 K", "program": "dft", "known_error": "In our tests of r²SCAN on nine mostly stiff crystals without moments, the gap's dE/d ln V was on average 1.0 eV from the measured one and its dE/dP 7 meV per GPa, though a soft crystal's error per GPa can be many times that, and those tests say nothing of a magnet's slopes."}, "notes": ["The remaining notes are on the crystal's structure and ground state.", "The crystal's structure is within 0.1 Å of space group C2/m.", "In our tests on oxides, the gap in r²SCAN with a U missed measured ones by 0.5 eV on average, and was about as often too wide as too narrow.", "r²SCAN+U can choose the wrong magnetic order, or give one to a crystal that really has none.", "With a U, an order of the d orbitals can distort a crystal far more than it really does."], "caution": "The crystal's structure or ground state is in some doubt; see the notes after the results.", "structure": {"cell": {"a": 6.95, "b": 6.95, "c": 10.644, "alpha": 75.02, "beta": 75.2, "gamma": 79.4}, "sites": [["Na", "2i", 0.3269, 0.3288, 0.0097], ["Co", "1a", 0, 0, 0], ["Co", "2i", 0.0863, 0.4432, 0.6341], ["Co", "2i", 0.4435, 0.0855, 0.6343], ["Mo", "2i", 0.0397, 0.0408, 0.3085], ["Mo", "2i", 0.4462, 0.447, 0.3459], ["O", "2i", 0.057, 0.7361, 0.638], ["O", "2i", 0.0963, 0.0997, 0.1324], ["O", "2i", 0.1393, 0.1389, 0.6301], ["O", "2i", 0.1885, 0.5154, 0.4167], ["O", "2i", 0.264, 0.9438, 0.361], ["O", "2i", 0.3945, 0.3939, 0.6285], ["O", "2i", 0.4745, 0.476, 0.177], ["O", "2i", 0.4849, 0.8112, 0.5832], ["Cl", "2i", 0.029, 0.6398, 0.1246], ["Cl", "2i", 0.3602, 0.9687, 0.8755]], "relaxed_in": "r²SCAN+U (U = 2.3 eV on Co and 2.7 eV on Mo)", "starting_structure": "a calculated one from the Materials Project"}, "values": {"gap_slope_with_pressure_meV_per_GPa": -28.5, "gap_slope_with_log_volume_eV": 1.82, "least_direct_gap_slope_with_log_volume_eV": 1.72, "log_moment_slope_with_log_volume": 0.02, "hydrostatic_bulk_modulus_GPa": 63.9}, "ground_state": {"method": "r²SCAN+U", "program": "dft", "energy_above_hull_meV_per_atom": 1, "band_gap_eV": 2.8, "magnetic_order": "ferrimagnetic", "kind_of_order_is_decided_in_this_method": false}, "notes_on_the_results": {"notes": ["With 2% less and more volume (steps of 0.02 in ln V), and the shape and atoms relaxed, in the same magnetic order, the pressure changes by +1.39 and −1.17 GPa, which is a bulk modulus of 63.9 GPa. Each 1% of volume changes a by 0.24%, b by 0.25% and c by 0.55%, and the angles too.", "The r²SCAN+U gap changes by −37 meV when squeezed and by +36 meV when stretched, so dE/d ln V is 1.82 eV and dE/dP is −28.5 meV per GPa.", "The least direct gap changes by −35 meV when squeezed and by +34 meV when stretched, so its dE/d ln V is 1.72 eV and its dE/dP is −26.9 meV per GPa.", "The integral of the spin density's size, which is 0.48 μB per atom, changes by −0.05% when squeezed and by +0.05% when stretched, so d ln m/d ln V is 0.02. The net moment doesn't change.", "The remaining notes are on the crystal's structure and ground state.", "The crystal's relaxation began in space group C2/m with 31 atoms in the primitive cell, and didn't keep that symmetry.", "The magnetic order is undecided, since the lowest states are too close to rank with confidence.", "The gap depends on the order: in r²SCAN+U and on the same k-points, another state, with opposed spins and no net moment, has a gap that is 0.20 eV wider."]}, "run_times": {"this_property": ["r²SCAN+U relaxation in a fixed cell, 11 runs (31 atoms, 90 k-points, spin-polarised): from 2.4 min (3 steps) to 4.9 min (5 steps) on 16 vCPUs (AMD EPYC), summing to 43 min.", "r²SCAN+U single point with band energies, 3 runs (31 atoms, 90 k-points, bands at 42 k-points, spin-polarised): 69 to 82 s each on 16 vCPUs (AMD EPYC), summing to 3.8 min.", "Together these used 13 vCPU-hours."]}}